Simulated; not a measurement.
{"formula": "TaN", "space_group": "P-62m", "property": "dilute substitutional solute", "of": {"solute": "Ru"}, "method": {"name": "r²SCAN supercell, relaxed in a fixed cell and corrected for its strain", "program": "dft", "known_error": "In pure non-magnetic metals, plain r²SCAN missed 22 measured heats of solution by 0.13 eV on average and up to 0.5, 32 changes of volume by 0.6 Å³ and up to 3.8, with transition metals' the worst, and 18 bindings with a vacancy by 0.07 eV and up to 0.2, and all three heats at saturation were 0.3 to 0.7 eV too high; no compound was checked."}, "notes": ["One atom of Ru took the place of one of Ta or N in a supercell of 72 atoms that repeats every 10.2 Å, and the atoms were relaxed in the fixed cell. Each of three unlike sites was calculated.", "No site between the atoms was calculated. Each relaxation kept its starting symmetry, so a lower form with less would have been missed. Zero-point motion and the entropy of vibrations are left out.", "An element's sites are numbered in the order in which the structure lists them.", "The values leave out spin–orbit coupling."], "structure": {"cell": {"a": 5.201, "c": 2.908}, "sites": [["Ta", "1a", 0, 0, 0], ["Ta", "2d", "1/3", "2/3", 0.5], ["N", "3f", 0.3923, 0, 0]], "relaxed_in": "r²SCAN", "starting_structure": "a measured one from the Crystallography Open Database"}, "values": {"replaces": "Ta", "site": ["Ta", "1a", 0, 0, 0], "heat_of_solution_from_its_element_eV": 2.2, "chemical_potential_of_the_replaced_atom_for_that_heat_from_its_element_eV": -1.69, "heat_of_solution_at_saturation_eV": 2.2, "change_of_volume_Å3_per_solute_atom": -1.2}, "ground_state": {"method": "r²SCAN", "program": "dft", "energy_above_hull_meV_per_atom": 0, "magnetic_order": "none"}, "notes_on_the_results": {"notes": ["Its heat of solution on Ta1 is 2.20 eV, counted from hcp Ru (space group P6_3/mmc). That is for the growth of the host that favours the solute most, with a chemical potential, counted from the element at 0 K, of −1.69 eV for Ta, in equilibrium with N₂ gas at 1000 K and 1 bar. It would be 2.39 eV on Ta2 and 6.61 eV on N, in the growth that favours each. None of the compounds of Ru that were calculated would form first in that growth, so the heat at saturation is the same. The higher that is, the less dissolves.", "Relaxing moves the nearest atoms: 3 N by 0.02 Å inwards on average. By the cell's stress and the host's bulk modulus, each atom of Ru would shrink the crystal by 1.2 Å³, or 11% of a mean atom's volume. The Ru has next to no moment."]}, "run_times": {"this_property": ["Choice of a supercell: 3 s on 16 vCPUs (Intel Xeon).", "r²SCAN single point, 3 runs (6 atoms, 2,592 k-points): 24 to 29 s each on 4 vCPUs (AMD EPYC), summing to 80 s.", "r²SCAN single point, 6 runs (72 atoms): from 84 s (3×3×3 k-mesh, spin-polarised) to 4.1 min (6×6×6 k-mesh) on 16 vCPUs (AMD EPYC), summing to 15 min.", "r²SCAN relaxation in a fixed cell, 6 runs (72 atoms, 3×3×3 k-mesh): from 47 s (4 steps) to 2.3 min (10 steps) on 16 vCPUs, summing to 7.6 min.", "Together these used 6.2 vCPU-hours.", "Its runs, timed or not, include those on the perfect crystal, but not any shared ones behind its elements' energies and its competing phases."]}}